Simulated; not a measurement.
{"material": "amorphous SiO₂/largely crystalline HfO₂ with an oxide layer of 75% Sn and 25% W", "family": "dipole layers between amorphous silica and largely crystalline hafnia", "design": {"dopant": "Sn", "codopant": "W", "share": 25}, "added_cations_1e14_per_cm2": {"Sn": 5.44, "W": 1.81}, "method": "Learned potentials made this structure. NEP89 quenched the two films, and PET-MAD relaxed them, and then, with every mass set to 25 u, melted the middle of the stack at 5000 K, held it at 3200 K for 4.5 ps, cooled it to 1400 K in 9 ps and then to 100 K, and relaxed it. r²SCAN at 500 eV (PAW, Γ point, dipole correction) then relaxed it for up to 12 steps, towards 0.12 eV/Å. Atoms tagged 0 stayed where the potentials put them, and those tagged 2 moved as one body. The undoped stacks' and crystalline oxides' values were calculated beforehand in the DFT code, with the same PAW files. A threshold shift is the vacuum step of a blank, which is the same stack with a layer of HfO₂, less this stack's.", "check_against_measurements": "This method missed its check: for six elements, differences between mean shifts were 0.32 V off, where 0.25 was allowed and predicting no change gives 0.44. That supports a large change's direction, and not its size. The other quantities are unchecked. No measured shift was compared for Sn. No measured shift was compared for W.", "limits": "There is no silicon channel, gate metal or fixed charge, and the layer was put at the interface by hand. The potentials have no explicit long-range electrostatics. PET-MAD's energies favour large dipoles more than r²SCAN's do, so it probably exaggerates differences between layers. The slab's free faces can set its gap. The melt's height is fixed by an assumed volume for each oxide, which the added thickness mostly repeats.", "note": "This is one small glass. Its step scatters from glass to glass by 0.6 to 1.2 V, depending on the layer, so only the mean of many is a prediction. A state's shares are as the DFT code divides it among the atoms, and another division would give other shares.", "zero_of_the_shifts": "The blank only adds HfO₂ to HfO₂, which should shift nothing, yet its vacuum step lies 0.26 ± 0.05 V from that of the stack with no layer, for an unknown cause. So the zero of these shifts is unsure by about that much, and those from the blank were mostly more negative than the measured ones. This layer's mean shift is negative from the blank and positive from the stack with no layer, so the calculation doesn't show which way it moves a threshold.", "threshold_shift_of_all_cells_V": {"mean": -0.111, "standard_error": 0.076, "cells": 116, "mean_from_the_stack_with_no_layer": 0.153}, "r2SCAN": {"vacuum_step_hafnia_less_silica_eV": -2.242, "slab_gap_eV": 3.027, "highest_filled_state_shares": {"O": 0.96, "Si": 0.01, "Hf": 0.01, "Sn": 0.01, "W": 0.0}, "lowest_empty_state_shares": {"O": 0.55, "Si": 0.01, "Hf": 0.05, "Sn": 0.29, "W": 0.1}, "threshold_shift_V": 0.384, "largest_force_left_eV_per_angstrom": 0.076, "dopants": {"Sn": {"effective_coordination_number": 5.45, "oxygen_bond_angstrom": 2.053, "share_of_its_oxygens_on_Si": 0.19, "share_of_its_oxygens_on_Hf": 0.69}, "W": {"effective_coordination_number": 4.35, "oxygen_bond_angstrom": 1.829, "share_of_its_oxygens_on_Si": 0.2, "share_of_its_oxygens_on_Hf": 0.4}}, "Si_O_Si_bridges": 43, "oxygens_on_one_Si": 10, "O_O_bonds": 0}, "structure_from_the_learned_potentials": {"cell_angstrom": [10.5, 10.5, 30.0], "elements": "O O Si O Si O O O O O Si Si O O O O O O O Si O O Si O O O O O Si O O O O Si O Si O Si O O Si O O O Si O O O Si O Si Si Si Si Si O O O O O O O O O Si Si Si Si O Si O Si Hf O O O Hf Hf O O O O O O Hf Hf O O O O O O O O O O O O O O O Hf Hf O O Hf Hf O O Hf Hf O O O Hf O O Hf Hf Hf O Hf O O O O O Hf O O Hf Hf O Hf O O O O Hf Hf O O Hf Hf Sn O O O O O O O O Sn O Sn Sn O O W O W O O Sn O O O Sn O", "tags": "00010011011110000011101100110101000001010110010010111111110011111000000011221221212122212111122122222211211112222122112211212112221121111212111211111111111111111111111111", "positions_angstrom": [[3.497, 2.172, 6.437], [4.709, 10.22, 8.764], [0.591, 2.062, 8.799], [7.255, 2.426, 9.437], [2.102, 1.363, 6.447], [1.678, 7.81, 5.339], [0.422, 2.735, 10.305], [3.762, 4.035, 12.184], [9.574, 1.588, 8.455], [8.658, 0.512, 10.685], [7.142, 3.977, 9.795], [10.199, 4.185, 10.685], [6.109, 4.161, 11.009], [1.025, 2.388, 5.781], [9.637, 4.157, 6.53], [4.038, 8.484, 5.991], [7.383, 0.137, 8.406], [5.687, 0.768, 6.597], [4.749, 8.56, 10.962], [4.958, 5.012, 11.734], [0.246, 5.602, 10.022], [10.448, 8.305, 9.072], [4.396, 1.04, 9.703], [1.921, 4.416, 14.154], [1.365, 6.654, 7.719], [8.922, 6.267, 8.15], [8.83, 7.126, 10.797], [2.379, 7.839, 9.98], [2.509, 8.99, 6.097], [9.36, 9.062, 12.403], [2.26, 10.498, 5.572], [2.218, 2.064, 12.78], [4.19, 7.248, 8.367], [8.236, 1.189, 9.274], [9.948, 6.637, 5.804], [6.011, 10.142, 7.738], [7.526, 5.428, 6.11], [3.968, 7.484, 10.002], [5.747, 3.474, 6.511], [8.926, 5.514, 15.246], [4.978, 2.168, 7.051], [10.481, 6.725, 13.046], [3.827, 3.123, 14.755], [4.911, 2.234, 8.694], [9.001, 5.64, 6.658], [2.271, 2.101, 17.147], [5.216, 6.1, 6.472], [1.629, 1.094, 7.995], [2.15, 0.856, 11.692], [0.963, 3.523, 8.158], [4.617, 9.875, 11.944], [9.725, 6.803, 9.481], [5.578, 10.5, 14.862], [2.97, 3.351, 13.401], [9.216, 7.465, 12.361], [5.311, 9.809, 13.382], [4.321, 6.08, 10.719], [2.869, 1.296, 10.257], [6.573, 4.87, 8.564], [2.074, 9.091, 7.649], [9.262, 0.985, 13.231], [5.193, 0.669, 11.085], [0.654, 0.306, 11.468], [6.556, 1.266, 14.615], [9.604, 0.098, 11.94], [6.244, 4.941, 6.957], [4.938, 7.596, 6.999], [1.471, 7.997, 8.645], [6.199, 8.6, 7.271], [1.042, 6.544, 6.12], [1.518, 5.007, 5.837], [0.704, 3.779, 6.556], [4.408, 6.059, 19.083], [5.893, 7.595, 19.494], [6.301, 6.546, 22.846], [9.801, 4.022, 22.656], [6.347, 3.757, 20.607], [8.051, 5.43, 23.138], [8.047, 9.309, 24.592], [2.67, 4.933, 19.362], [6.301, 4.021, 22.654], [0.974, 2.723, 20.446], [2.8, 6.545, 22.848], [4.323, 9.63, 18.097], [4.55, 5.431, 23.138], [1.049, 0.183, 23.124], [8.054, 6.87, 24.658], [8.066, 10.487, 21.063], [9.8, 1.302, 22.838], [9.437, 5.069, 18.732], [4.374, 7.31, 17.266], [6.301, 4.942, 18.854], [4.703, 5.242, 20.965], [4.548, 9.31, 24.596], [4.551, 6.87, 24.661], [7.851, 3.186, 16.853], [6.298, 9.273, 22.642], [4.549, 4.056, 24.607], [9.801, 6.548, 22.836], [4.548, 1.614, 24.653], [9.801, 9.276, 22.64], [6.301, 8.02, 24.228], [1.165, 6.628, 19.613], [2.472, 8.923, 15.771], [2.8, 9.271, 22.642], [8.437, 1.823, 14.762], [9.711, 3.816, 20.368], [9.994, 3.198, 15.085], [10.206, 4.059, 12.273], [1.049, 5.43, 23.137], [9.801, 8.018, 24.223], [1.051, 4.057, 24.609], [1.05, 1.614, 24.655], [2.962, 1.337, 19.462], [2.8, 8.019, 24.229], [2.8, 1.297, 22.837], [1.638, 7.054, 17.611], [8.177, 1.224, 18.228], [9.8, 2.764, 24.236], [6.3, 2.763, 24.234], [4.75, 2.643, 20.655], [9.787, 9.176, 20.523], [8.049, 4.056, 24.61], [8.045, 5.13, 20.977], [2.799, 4.021, 22.653], [4.595, 10.102, 20.998], [8.72, 0.787, 16.422], [4.549, 0.181, 23.122], [1.046, 6.869, 24.658], [6.3, 1.298, 22.84], [8.043, 6.609, 19.291], [2.93, 3.4, 20.626], [8.05, 1.614, 24.657], [2.73, 9.465, 20.476], [8.054, 8.005, 20.766], [5.716, 2.082, 17.867], [0.664, 5.259, 20.987], [1.049, 9.309, 24.595], [2.606, 3.841, 16.221], [8.05, 0.184, 23.123], [6.298, 9.295, 15.684], [3.139, 7.569, 19.682], [6.473, 9.328, 20.555], [2.8, 2.763, 24.232], [10.486, 4.937, 13.975], [1.042, 0.078, 20.944], [5.656, 5.61, 13.088], [7.558, 7.238, 17.505], [6.28, 5.384, 15.726], [10.034, 2.586, 18.302], [9.754, 0.136, 19.011], [7.95, 2.67, 19.945], [9.884, 7.565, 19.195], [4.0, 1.064, 17.602], [4.29, 0.526, 15.7], [6.023, 3.916, 17.103], [6.099, 8.557, 17.464], [3.035, 10.112, 12.214], [6.968, 10.073, 18.647], [7.203, 5.44, 14.178], [0.964, 4.829, 16.584], [2.77, 8.418, 17.354], [7.609, 3.794, 13.762], [8.644, 4.32, 10.214], [9.658, 4.139, 16.9], [4.144, 4.561, 17.314], [7.924, 6.888, 13.239], [1.093, 8.128, 20.91], [0.974, 1.231, 18.969], [1.837, 9.695, 18.469]]}, "structure_after_r2SCAN": {"cell_angstrom": [10.5, 10.5, 30.0], "elements": "O O Si O Si O O O O O Si Si O O O O O O O Si O O Si O O O O O Si O O O O Si O Si O Si O O Si O O O Si O O O Si O Si Si Si Si Si O O O O O O O O O Si Si Si Si O Si O Si Hf O O O Hf Hf O O O O O O Hf Hf O O O O O O O O O O O O O O O Hf Hf O O Hf Hf O O Hf Hf O O O Hf O O Hf Hf Hf O Hf O O O O O Hf O O Hf Hf O Hf O O O O Hf Hf O O Hf Hf Sn O O O O O O O O Sn O Sn Sn O O W O W O O Sn O O O Sn O", "tags": "00010011011110000011101100110101000001010110010010111111110011111000000011221221212122212111122122222211211112222122112211212112221121111212111211111111111111111111111111", "positions_angstrom": [[3.497, 2.172, 6.437], [4.709, 10.22, 8.764], [0.591, 2.062, 8.799], [7.247, 2.415, 9.483], [2.102, 1.363, 6.447], [1.678, 7.81, 5.339], [0.445, 2.748, 10.311], [3.888, 3.916, 12.116], [9.574, 1.588, 8.455], [8.672, 0.498, 10.661], [7.182, 3.984, 9.772], [10.226, 4.208, 10.654], [6.208, 4.255, 11.012], [1.025, 2.388, 5.781], [9.637, 4.157, 6.53], [4.038, 8.484, 5.991], [7.383, 0.137, 8.406], [5.687, 0.768, 6.597], [4.798, 8.482, 10.913], [4.96, 5.023, 11.652], [0.279, 5.632, 10.014], [10.448, 8.305, 9.072], [4.404, 1.042, 9.688], [1.936, 4.406, 13.939], [1.365, 6.654, 7.719], [8.922, 6.267, 8.15], [8.836, 7.136, 10.773], [2.373, 7.853, 9.982], [2.509, 8.99, 6.097], [9.401, 9.116, 12.369], [2.26, 10.498, 5.572], [2.354, 1.976, 12.832], [4.19, 7.248, 8.367], [8.236, 1.189, 9.274], [9.948, 6.637, 5.804], [6.011, 10.142, 7.738], [7.526, 5.428, 6.11], [3.944, 7.448, 9.976], [5.747, 3.474, 6.511], [8.773, 5.66, 15.132], [4.978, 2.168, 7.051], [10.466, 6.811, 13.04], [3.874, 3.313, 14.767], [4.911, 2.234, 8.694], [9.001, 5.64, 6.658], [2.08, 2.342, 16.821], [5.216, 6.1, 6.472], [1.629, 1.094, 7.995], [2.2, 0.832, 11.679], [0.963, 3.523, 8.158], [4.628, 9.814, 11.846], [9.736, 6.806, 9.463], [5.502, 10.666, 14.648], [3.058, 3.331, 13.345], [9.217, 7.533, 12.313], [5.297, 9.772, 13.29], [4.209, 6.002, 10.638], [2.892, 1.328, 10.258], [6.573, 4.87, 8.564], [2.074, 9.091, 7.649], [9.258, 1.063, 13.15], [5.208, 0.64, 11.052], [0.686, 0.349, 11.456], [6.401, 1.458, 14.298], [9.637, 0.138, 11.9], [6.244, 4.941, 6.957], [4.938, 7.596, 6.999], [1.471, 7.997, 8.645], [6.199, 8.6, 7.271], [1.042, 6.544, 6.12], [1.518, 5.007, 5.837], [0.704, 3.779, 6.556], [4.166, 6.287, 18.776], [5.615, 7.833, 19.227], [6.06, 6.792, 22.54], [9.56, 4.269, 22.35], [6.13, 3.996, 20.306], [7.81, 5.677, 22.832], [7.805, 9.556, 24.285], [2.387, 5.148, 19.008], [6.06, 4.268, 22.348], [0.762, 2.952, 20.223], [2.559, 6.792, 22.541], [4.041, 9.864, 17.853], [4.309, 5.678, 22.832], [0.808, 0.429, 22.817], [7.813, 7.117, 24.352], [7.821, 10.731, 20.76], [9.559, 1.549, 22.532], [9.336, 5.344, 18.472], [4.113, 7.567, 16.95], [6.096, 5.179, 18.579], [4.412, 5.46, 20.65], [4.307, 9.557, 24.289], [4.309, 7.116, 24.355], [7.655, 3.406, 16.712], [6.056, 9.52, 22.336], [4.308, 4.303, 24.301], [9.56, 6.795, 22.53], [4.307, 1.861, 24.346], [9.56, 9.523, 22.334], [6.06, 8.267, 23.922], [0.889, 6.861, 19.294], [2.212, 9.177, 15.467], [2.559, 9.518, 22.335], [8.295, 1.992, 14.517], [9.514, 4.049, 20.114], [9.841, 3.311, 14.955], [10.149, 4.147, 12.246], [0.808, 5.677, 22.83], [9.56, 8.265, 23.917], [0.81, 4.303, 24.302], [0.809, 1.861, 24.348], [2.734, 1.617, 19.146], [2.559, 8.266, 23.922], [2.558, 1.544, 22.53], [1.359, 7.299, 17.287], [7.923, 1.465, 17.975], [9.559, 3.011, 23.93], [6.059, 3.01, 23.928], [4.535, 2.887, 20.357], [9.542, 9.417, 20.221], [7.808, 4.303, 24.304], [7.822, 5.376, 20.685], [2.557, 4.268, 22.346], [4.344, 10.339, 20.702], [8.497, 1.009, 16.208], [4.307, 0.428, 22.816], [0.804, 7.116, 24.352], [6.059, 1.544, 22.534], [7.829, 6.84, 19.014], [2.718, 3.651, 20.32], [7.809, 1.861, 24.35], [2.502, 9.673, 20.162], [7.804, 8.248, 20.463], [5.486, 2.302, 17.59], [0.448, 5.513, 20.705], [0.808, 9.556, 24.288], [2.463, 4.1, 16.011], [7.809, 0.431, 22.816], [6.297, 9.595, 15.562], [2.871, 7.792, 19.346], [6.222, 9.572, 20.264], [2.559, 3.01, 23.926], [10.492, 5.043, 13.94], [0.824, 0.312, 20.636], [5.564, 5.778, 12.963], [7.304, 7.474, 17.267], [6.119, 5.624, 15.55], [9.863, 2.852, 18.079], [9.521, 0.398, 18.753], [7.748, 2.924, 19.696], [9.636, 7.836, 18.892], [3.783, 1.283, 17.283], [4.162, 0.651, 15.434], [5.812, 4.122, 16.825], [5.838, 8.78, 17.232], [3.041, 10.025, 12.101], [6.698, 10.327, 18.385], [7.113, 5.609, 14.04], [0.743, 5.123, 16.052], [2.502, 8.659, 17.048], [7.488, 3.95, 13.636], [8.7, 4.315, 10.108], [9.467, 4.358, 16.671], [3.973, 4.849, 17.103], [7.867, 7.045, 13.14], [0.849, 8.364, 20.597], [0.752, 1.458, 18.732], [1.574, 9.949, 18.165]]}, "run_times": ["melt and quench of 2 cells with the learned potential PET-MAD, 64 runs (170 atoms): 2,104 to 5,144 s each on 4 vCPUs (AMD EPYC, Intel Xeon).", "r²SCAN relaxation, 128 runs (170 atoms): 124 to 938 s each on 16 vCPUs (AMD EPYC, Intel Xeon).", "HSE06 single point, 3 runs (170 atoms): 432 to 1,078 s each on 16 vCPUs (AMD EPYC, Intel Xeon)."]}